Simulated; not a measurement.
{"formula": "Nb2Te3O11", "space_group": "P2_12_12", "property": "piezoelectric response", "method": {"name": "r²SCAN, from the Berry phases and stresses of strained cells, the Born charges and the vibrations at Γ, at 0 K", "program": "dft", "known_error": "In our tests of r²SCAN on three crystals like wurtzite, d₃₃ was 2 to 20% from the measured one, and a soft crystal's coefficients, or those whose electrons' and atoms' parts largely cancel, can be much further off."}, "notes": ["The values leave out spin–orbit coupling.", "The remaining notes are on the crystal's structure and ground state.", "In a wide-gap oxide of Ti, V, Nb, Ta, Mo or W, the gap in r²SCAN is typically 0 to 15% below the measured edge of absorption, by our tests."], "caution": "Some of these results are doubtful; see the notes after them.", "values": {"largest_longitudinal_e_C_per_m2": null, "largest_longitudinal_d_pC_per_N": null, "largest_shear_d_pC_per_N": null, "size_of_hydrostatic_d_pC_per_N": null, "largest_longitudinal_g_mV_m_per_N": null, "largest_thickness_coupling_k2_percent": null, "largest_shear_thickness_coupling_k2_percent": null, "largest_clamped_film_e31f_C_per_m2": null, "largest_harvesting_figure_GPa": null, "e_C_per_m2": null, "d_pC_per_N": null}, "structure": {"cell": {"a": 7.8, "b": 15.764, "c": 4.028}, "sites": [["Nb", "4c", 0.1284, 0.3983, 0.2523], ["Te", "2a", 0, 0, 0.1372], ["Te", "4c", 0.1902, 0.2032, 0.8587], ["O", "2b", 0, 0.5, 0.1959], ["O", "4c", 0.0819, 0.6722, 0.2114], ["O", "4c", 0.1366, 0.1148, 0.1597], ["O", "4c", 0.1461, 0.9563, 0.8063], ["O", "4c", 0.1485, 0.3933, 0.697], ["O", "4c", 0.2486, 0.782, 0.8123]], "relaxed_in": "r²SCAN", "starting_structure": "a measured one from the Crystallography Open Database"}, "ground_state": {"method": "r²SCAN", "program": "dft", "energy_above_hull_meV_per_atom": 0, "magnetic_order": "none"}, "notes_on_the_results": {"notes": ["No reliable coefficients were found. The lowest vibration at Γ has a frequency of 16i cm⁻¹, which is within its error of zero, so the calculation can't tell whether the crystal would distort. That vibration's kinetic energy is 67% O and 25% Te."]}, "run_times": {"this_property": ["r²SCAN DFPT Γ-point phonons, permittivity and Born charges with their ground state (32 atoms, 16 k-points, further k-points of its own for the field's response): 2.4 min on 16 vCPUs (AMD EPYC).", "r²SCAN DFPT Γ-point phonons with their ground state (32 atoms, 80 k-points): 8.1 min on 16 vCPUs (AMD EPYC).", "Together these used 2.8 vCPU-hours."]}}